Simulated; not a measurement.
{"step": "Hf(N(CH3)2)2(Cp)* → Hf(N(CH3)2)(Cp)* + N(CH3)2*", "abbreviations": {"Cp": "cyclopentadienyl, C5H5"}, "face": "HfN(100)", "about": "Part of a network of reactions for the thermal atomic layer deposition of HfN on itself. The slab was cut from the crystal at rev-vdW-DF2's lattice (a = 4.529 Å), and is 6.9 Å thick, with its lowest 50% of atoms held and Hf and N outermost. In rev-vdW-DF2 it had the lowest surface energy of 6 endings with the film's own formula, of 6 low-index faces that aren't polar, each in its smallest cell. In rev-vdW-DF2's tests of this slab with Cl, CO and an adatom, a finer k-mesh than the energies' moved an energy of adsorption by up to 0.02 eV (1.1%), a wider cell (where the site was the same) by 0.01 eV (0.6%), and more held layers by 0.07 eV (3.0%), where the percentages are of those energies' mean size. Its low work function can bring the program's warning of density in the vacuum, but 7.5 Å more vacuum moved the energies of NH₃, NH₂ and Br by at most 0.001 eV (0.1% of their binding). Vibrations are taken on a rigid slab, so by the reduced mass the stretch of a bond to one of its N, other than H's, can be a quarter or more too low.", "method": "Plane-wave PAW DFT in our DFT code. rev-vdW-DF2 made the structures and vibrations, from starts that learned potentials proposed, and r²SCAN+rVV10, optB88-vdW and RPBE are single points on those structures. optB88-vdW is close kin to rev-vdW-DF2, so their agreement shows little, and RPBE has no dispersion, so it binds large fragments too weakly. A star marks what is adsorbed. Each fragment is alone in its cell on a clean face, where a film that grows is crowded and rough. Energies are electronic, with no zero-point energy unless they say so. The slab is Hf60N60, with its lowest 60 atoms held, in a cell of 1.54 nm² by 25 Å, with a dipole correction. Its k-mesh is 2×2 shifted for structures and 3×3 shifted for energies, which are extrapolated from a Gaussian smearing of 0.2 eV. Each energy had a search for lower electronic states. rev-vdW-DF2's also tested for a magnet, and the other methods have spin only where it found one. Wavenumbers are with the slab held still, so by the reduced mass the stretch of a bond to one of its atoms is too low, by up to about half where that atom is much the lighter. Reactants and products are each at their lowest found, and apart, from runs that aren't among those timed here. Atoms count as bonded within 1.22 times the sum of their covalent radii plus 0.1 Å, and hollows of different stacking aren't told apart.", "search": "The learned potential PET-MAD began 18 scans and 40 guesses with the bonds half made, and refined the lowest, which it also tried at 24 other places. Another learned potential climbed from 32 copies of the lowest tops. DFT tried 3 of the lowest paths, and a lower one may exist. Moves between sites and conformers are taken to be faster than the step. One calculator jumped between all these structures, which is the likely cause of any warning on its trajectory's energy.", "known_errors": ["Against 15 barriers of small molecules on Ru, Rh, Ir and NiAl, derived from measurements (three are those of functionals that match molecular beams, one of them RPBE), the mean absolute error was 0.41 eV (46% of the mean size) in rev-vdW-DF2, 0.50 (55%) in r²SCAN+rVV10, 0.35 (39%) in optB88-vdW and 0.16 (18%) in RPBE. On average rev-vdW-DF2 put the 7 from the gas 0.56 eV (77%) too low, the 5 splittings on the surface 0.29 eV (31%) too low and the 3 recombinations 0.28 eV (22%) too high. In rev-vdW-DF2, 29 differences between them of over 0.2 eV (0.87 on average) were 58% off, and 86% had the right sign. So rev-vdW-DF2 missed our pass mark (0.2 eV and 25%, with differences under 50% off and 85% right in sign). RPBE met it. Trends between faces are barely tested. No measured case had a halogen, a precursor or a large ligand, or was on Mo or a silicide.", "In all 26 whole reactions that were checked against tabulated enthalpies (of metal halides, carbonyls and RuO₄), all four methods put the way from the gaseous precursor to the film too far uphill, by a mean 1.6 to 1.9 eV a molecule (47% to 57% of the mean size). Their spread doesn't show this error, and how it's shared among the steps is unknown.", "A random 162 steps were searched again on PET-MAD alone, about three times as hard and from another seed. In rev-vdW-DF2 its top was over 0.1 eV lower (about 14% of a typical barrier) in 24, and that much higher in 11. Only 10 of the lower ones were converged saddles that lead to the products, and those were at most 0.5 eV lower.", "As a test of the program alone, VASP made r²SCAN+rVV10 single points on the same structures for 1099 steps of smaller fragments without spin. Its barriers differed from our DFT code's by a mean 0.004 eV (0.6% of their mean size), and by at most 0.03."], "outcome": "The top is a saddle that was converged on DFT's forces, with a negative curvature along its mode. DFT relaxations from its two sides gave the structures before and after it. Those could stop at 0.05 eV/Å, so either may be a shelf and no true minimum.", "top_above_the_reactants_eV": {"rev-vdW-DF2": 0.91, "r²SCAN+rVV10": 0.89, "optB88-vdW": 0.86, "RPBE": 0.66, "range": "0.25 eV, 30% of their mean size (0.05 eV without RPBE)"}, "reaction_energy_eV": {"rev-vdW-DF2": 0.09, "r²SCAN+rVV10": -0.01, "optB88-vdW": 0.05, "RPBE": -0.35, "range": "0.44 eV, 352% of their mean size (0.10 eV without RPBE)", "signs": "differ, but only by RPBE's"}, "rates": {"about": "By transition-state theory, at kT/h over the highest in free energy of the top and the two sides, with no tunnelling, diffusion or count of equivalent paths. Where two fragments meet, a constant is per site, and is to be multiplied by both coverages. The adsorbate's atoms vibrate harmonically on a rigid slab, with imaginary modes and those under 50 cm⁻¹ raised to that, which understates the entropy of what is loosely bound.", "°C": [200, 300, 400], "forward": {"rev-vdW-DF2_zero_point_change_to_the_top_eV": -0.07, "rev-vdW-DF2_prefactor_over_the_top_at_300_°C_per_s": "2.3e+13", "log10_rate_constant_per_s": {"rev-vdW-DF2": [4.3, 6.0, 7.1], "r²SCAN+rVV10": [4.6, 6.2, 7.3], "optB88-vdW": [4.9, 6.4, 7.5], "RPBE": [7.0, 8.2, 9.0], "range": [2.7, 2.2, 1.9], "range_without_RPBE": [0.6, 0.4, 0.4]}}, "backward": {"rev-vdW-DF2_zero_point_change_to_the_top_eV": 0.04, "rev-vdW-DF2_prefactor_over_the_top_at_300_°C_per_s": "2.5e+11", "log10_rate_constant_per_s": {"rev-vdW-DF2": [2.3, 3.8, 4.9], "r²SCAN+rVV10": [1.5, 3.2, 4.4], "optB88-vdW": [2.4, 4.0, 5.1], "RPBE": [0.2, 2.2, 3.5], "range": [2.2, 1.8, 1.6], "range_without_RPBE": [0.9, 0.8, 0.7]}}}, "in_rev-vdW-DF2": {"apart": {"Hf(N(CH3)2)2(Cp)*": "Hf to 4 Hf and 1 N; N to 1 Hf (×2)", "Hf(N(CH3)2)(Cp)*": "Hf to 4 Hf and 1 N; N to 1 Hf; C to 1 Hf", "N(CH3)2*": "N to 1 Hf"}, "along_the_path": {"before": {"eV_against_the_top_on_the_structures_mesh": -0.93, "parting_Hf1–N15_Å": 2.31, "bonded": "Hf to 4 Hf and 1 N; N to 1 Hf (×2)"}, "top": {"eV_against_the_top_on_the_structures_mesh": 0.0, "parting_Hf1–N15_Å": 3.63, "bonded": "Hf to 4 Hf and 1 N; N to 1 Hf (×2)"}, "after": {"eV_against_the_top_on_the_structures_mesh": -0.91, "parting_Hf1–N15_Å": 5.25, "bonded": "Hf to 4 Hf and 1 N; N to 1 Hf (×2); C to 1 Hf"}}, "at_the_top": {"bonds_to_the_slab_Å": {"Hf1–N(s)": [2.19], "Hf1–Hf(s)": [2.99, 3.17, 3.23, 3.38], "N6–Hf(s)": [2.29], "N15–Hf(s)": [2.21]}, "own_bonds_Å": {"Hf1–N6": 2.25, "C2–N6": 1.47, "N6–C7": 1.47, "C11–N15": 1.45, "N15–C16": 1.46, "Hf1–C20": 2.48, "Hf1–C22": 2.51, "C20–C22": 1.42, "Hf1–C24": 2.52, "C22–C24": 1.42, "Hf1–C26": 2.54, "C24–C26": 1.42, "Hf1–C28": 2.53, "C20–C28": 1.43, "C26–C28": 1.42}, "bader_charge_e": -0.7, "bader_charges_e": {"Hf1": 1.32, "C2": 0.3, "N6": -1.21, "C7": 0.3, "C11": 0.34, "N15": -1.16, "C16": 0.33, "C20": -0.18, "C22": -0.15, "C24": -0.16, "C26": -0.15, "C28": -0.17}, "work_function_eV": {"clean": 2.87, "with_it": 2.96}, "d_band_centre_of_the_bonded_atoms_when_clean_eV": 1.44, "largest_move_of_a_slab_atom_Å": 0.32, "wavenumbers_cm-1": "167i 44 52 65 82 91 98 106 126 134 144 149 184 212 228 243 248 256 261 265 274 284 288 292 407 473 477 586 592 741 751 757 820 825 843 848 891 917 995 1001 1020 1021 1047 1052 1053 1059 1097 1098 1111 1113 1120 1189 1196 1243 1346 1360 1363 1366 1383 1388 1390 1407 1411 1416 1420 1422 1429 1435 1447 1451 2779 2791 2807 2811 2848 2877 2890 2892 2904 2983 2987 3010 3114 3126 3137 3142 3150", "structure_Å": "Hf1 0.00 0.00 2.19; C2 -1.52 2.62 2.99; H3 -2.33 3.36 2.80; H4 -1.47 2.47 4.09; H5 -0.57 3.06 2.65; N6 -1.79 1.36 2.29; C7 -3.02 0.78 2.83; H8 -3.15 -0.25 2.46; H9 -3.91 1.39 2.54; H10 -3.01 0.75 3.94; C11 2.15 3.86 2.84; H12 3.05 4.46 3.10; H13 1.46 4.52 2.29; H14 1.65 3.61 3.80; N15 2.47 2.66 2.09; C16 3.41 1.87 2.87; H17 3.61 0.91 2.38; H18 4.38 2.41 3.01; H19 3.04 1.66 3.89; C20 0.90 0.02 4.50; H21 1.29 0.94 4.93; C22 -0.43 -0.46 4.61; H23 -1.25 0.06 5.12; C24 -0.52 -1.72 3.96; H25 -1.40 -2.34 3.87; C26 0.78 -2.04 3.49; H27 1.05 -2.94 2.93; C28 1.66 -0.98 3.82; H29 2.73 -0.95 3.61; Hf(s) -1.76 1.48 0.00; Hf(s) 1.47 2.26 0.15; Hf(s) -1.02 -1.72 -0.04; Hf(s) 2.14 -0.91 -0.06; N(s) 0.18 0.33 0.02"}}, "notes": ["Whatever has over nine atoms other than H is in a wider cell than the rest. Each energy is taken against its own cell's clean slab."], "run_times": ["a search for a fragment's poses with the learned potential PET-MAD (149 atoms): 1,849 s on 16 vCPUs (AMD EPYC).", "a search for a step's saddles with the learned potential PET-MAD (149 atoms): 3,321 s on 16 vCPUs (AMD EPYC).", "rev-vdW-DF2 search for a saddle and its ends in our DFT code, with the learned potential PET-MAD choosing the steps (149 atoms): 3,746 s on 16 vCPUs (AMD EPYC).", "rev-vdW-DF2 relaxation of a slab in our DFT code (120 atoms): 125 s on 16 vCPUs (AMD EPYC).", "a run of our DFT code that needed more memory, 2 runs (120 to 149 atoms): 244 to 1,107 s each on 16 vCPUs (AMD EPYC, Intel Xeon).", "rev-vdW-DF2 single point on a slab in our DFT code, with a search for lower electronic states, 2 runs (120 to 149 atoms): 928 to 2,439 s each on 32 vCPUs (AMD EPYC, Intel Xeon).", "r²SCAN+rVV10 single point on a slab in our DFT code, with a search for lower electronic states, 2 runs (120 to 149 atoms): 899 to 1,503 s each on 16 vCPUs (Intel Xeon).", "optB88-vdW single point on a slab in our DFT code, with a search for lower electronic states, 2 runs (120 to 149 atoms): 219 to 233 s each on 16 vCPUs (AMD EPYC).", "RPBE single point on a slab in our DFT code, with a search for lower electronic states, 2 runs (120 to 149 atoms): 162 to 463 s each on 16 vCPUs (AMD EPYC, Intel Xeon).", "rev-vdW-DF2 single point on a slab in our DFT code, with a search for lower electronic states (120 atoms): 70 s on 16 vCPUs (AMD EPYC).", "searches for saddles and their ends with a learned potential, and not DFT (149 atoms): 32 s on one shared H100.", "rev-vdW-DF2 force constants of an adsorbate by finite differences in our DFT code, 5 runs (149 atoms): 1,419 to 4,209 s each on 16 vCPUs (AMD EPYC, Intel Xeon)."]}